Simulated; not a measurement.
{"formula": "ErNbO4", "space_group": "C2/c", "property": "lattice thermal conductivity", "of": {"temperature_K": 300}, "method": {"name": "the phonons' Boltzmann equation with three-phonon, four-phonon and isotope scattering, and wave-like tunnelling between branches, on forces from r²SCAN", "program": "Our DFT code, phono3py 4.13 and FourPhonon 1.3, with our own scripts for the force constants", "known_error": "In our test of r²SCAN near 300 K on 44 crystals that are bonded in three dimensions, it lay typically 13% above single crystals' measured values and 50% above polycrystals', and one in ten was off by a factor of 2."}, "notes": ["The crystal is taken as perfectly ordered, and any mixing of its elements on one kind of site, as in a solid solution, would usually lower the conductivity, and greatly if their masses differ widely.", "The conductivity is a mean over directions, for the perfect lattice as it is at 0 K, whether or not that survives to this temperature.", "The force constants were fitted to the forces in 118 randomly displaced supercells, with Born charges found by perturbation theory in our DFT code with r²SCAN.", "The strongest bonds set the cubic forces' share, which says little of a loosely held atom.", "The carriers' medians are weighted by the heat that each mode carries, and that of the free path needn't be the product of the other two. These medians follow whichever modes still carry the heat, so more scattering can raise them.", "Branches are counted from the lowest at each wavevector.", "The phonons' mesh has 770 wavevectors, and a listed mode's share of the heat is that of all its equivalent wavevectors together. The modes nearest Γ also stand for the longer waves that the mesh misses, so their shares, and those of the lowest frequencies, depend on the mesh.", "Tunnelling between branches is in the conductivity, and is left out of the shares of the heat and of the medians.", "The 4f levels of Er, which scatter phonons and hold heat in a real crystal, are left out.", "An element's sites are numbered in the order in which the structure lists them.", "Wavevectors q are in the reciprocal axes of the conventional cell. After ≡ comes the shortest equivalent one.", "Our tests of these vibrations against measurement had no crystal with a partly filled 4f shell in the core.", "The remaining notes are on the crystal's structure and ground state.", "Er is calculated as trivalent, with its 4f electrons held in the core, so their moment and levels are left out. Its PAW file is pslibrary's, regenerated with an added f projector that was set by agreement with VASP.", "The gap in r²SCAN is usually too narrow, but the 4f levels that are left out, above all Pr's and Tb's, can really lie inside a wide gap, and make the real one narrower still."], "structure": {"cell": {"a": 7.037, "b": 10.872, "c": 5.067, "beta": 132.05}, "sites": [["Er", "4e", 0, 0.1282, 0.25], ["Nb", "4e", 0, 0.6092, 0.25], ["O", "8f", 0.1633, 0.2884, 0.6624], ["O", "8f", 0.2508, 0.0322, 0.7951]], "relaxed_in": "r²SCAN", "starting_structure": "a calculated one from the Materials Project"}, "values": {"conductivity_W_per_m_K": 5.1, "conductivity_by_axis_W_per_m_K": {"a": 5.6, "b": 4.2, "c": 5.4}, "isotopically_pure_conductivity_W_per_m_K": 5.1, "conductivity_in_100_nm_grains_W_per_m_K": 3.8, "conductivity_by_axis_within_one_100_nm_grain_W_per_m_K": {"a": 4.0, "b": 3.1, "c": 4.1}, "frequency_below_which_heat_is_carried_in_100_nm_grains_cm-1": {"50%": 85, "90%": 364}, "percent_of_heat_by_the_lowest_three_branches_in_100_nm_grains": 62, "lattice_thermal_diffusivity_mm2_per_s": 2.0, "isochoric_heat_capacity_MJ_per_m3_K": 2.62, "heat_carriers": {"median_free_path_nm": 21, "median_speed_km_per_s": 2.9, "median_lifetime_ps": 6.1, "percent_of_heat_capacity_that_carries_half_the_heat": 0.97}, "frequency_below_which_heat_is_carried_cm-1": {"50%": 66, "90%": 291}, "percent_of_heat_by_frequency_cm-1": {"0 to 50": 34, "50 to 100": 35, "100 to 150": 11, "150 to 200": 5, "200 to 250": 3, "250 to 300": 2, "300 to 350": 2, "350 to 400": 2, "400 to 450": 1, "over 450": 4}, "percent_of_heat_by_branch": {"1": 17, "2": 30, "3": 25, "4": 2, "5": 2, "6": 3, "7 to 36": 21}, "modes_that_carry_the_most_heat": [{"branch": 3, "at": "q = (1/7, 0, 0)", "equivalent_wavevectors": 2, "frequency_cm-1": 58, "speed_km_per_s": 6.2, "lifetime_ps": 28, "percent_of_heat": 3.4}, {"branch": 2, "at": "q = (1/7, 0, −1/11)", "equivalent_wavevectors": 2, "frequency_cm-1": 27, "speed_km_per_s": 3.8, "lifetime_ps": 80, "percent_of_heat": 3.2}, {"branch": 3, "at": "q = (0, 1/5, 0)", "equivalent_wavevectors": 2, "frequency_cm-1": 35, "speed_km_per_s": 5.7, "lifetime_ps": 39, "percent_of_heat": 3.0}, {"branch": 2, "at": "q = (0, 0, 1/11)", "equivalent_wavevectors": 2, "frequency_cm-1": 26, "speed_km_per_s": 3.8, "lifetime_ps": 58, "percent_of_heat": 2.9}, {"branch": 3, "at": "q = (0, 0, 1/11)", "equivalent_wavevectors": 2, "frequency_cm-1": 49, "speed_km_per_s": 5.9, "lifetime_ps": 23, "percent_of_heat": 2.6}, {"branch": 3, "at": "q = (1/7, 1/5, 0)", "equivalent_wavevectors": 4, "frequency_cm-1": 63, "speed_km_per_s": 5.7, "lifetime_ps": 13, "percent_of_heat": 2.1}, {"branch": 2, "at": "q = (1/7, 1/5, −1/11)", "equivalent_wavevectors": 4, "frequency_cm-1": 32, "speed_km_per_s": 3.4, "lifetime_ps": 36, "percent_of_heat": 2.0}, {"branch": 2, "at": "q = (0, 1/5, 1/11)", "equivalent_wavevectors": 4, "frequency_cm-1": 34, "speed_km_per_s": 3.2, "lifetime_ps": 34, "percent_of_heat": 1.9}], "heat_capacity_weighted_anharmonic_linewidth_percent_of_frequency": 2.4, "cubic_forces_at_classical_thermal_displacements_percent_of_harmonic": 14, "four_phonon_percent_of_heat_carrying_phonons_scattering": 7, "tunnelling_percent_of_conductivity": 8}, "ground_state": {"method": "r²SCAN", "program": "our DFT code", "energy_above_hull_meV_per_atom": 0, "magnetic_order_without_4f_moments": "none"}, "notes_on_the_results": {"notes": ["The conductivity would be 8% higher without four-phonon scattering, and 1% lower in the relaxation-time approximation.", "Our own correction for the longest sound waves, which phono3py's mesh samples poorly, gives 13% of the conductivity.", "The grains' walls are taken to scatter every phonon. The conductivity in grains includes 0.40 W/(m K) of tunnelling, which was calculated again with the walls' scattering added to the modes' widths. The values by axis within one grain include tunnelling.", "Tunnelling isn't calculated again for the mean values without four-phonon scattering and with one isotope of each element, but is held at 0.40 W/(m K).", "By the fitted force constants, the lowest optical mode at Γ is 118 cm⁻¹, moving the atoms mostly along a, with 84% of its kinetic energy on Er and 14% on Nb; and the lowest mode of the waves that double the cell, at the zone-boundary point q = (1, 0, 0) ≡ (0, 1, 0), is 66 cm⁻¹, with 47% of its kinetic energy on Er, 32% on Nb and 21% on O (18% on O2). A mode can be low because its atoms are heavy, so these shares needn't show which atom is held most loosely.", "A separate calculation of its harmonic spectrum, by frozen waves, found no imaginary mode at its own wavevectors."]}, "run_times": {"this_property": ["Drawing of randomly displaced supercells: 2 s on 4 vCPUs (Intel Xeon).", "Our DFT code, r²SCAN single point, 108 runs: from 8 s (48 atoms, 4 k-points) to 36 s (60 atoms, 6 k-points) on 4 vCPUs (AMD EPYC), summing to 38 min.", "Our DFT code, r²SCAN single point, 14 runs (60 atoms): from 10 s (2×2×2 k-mesh) to 16 s (12 k-points) on 16 vCPUs, summing to 2.9 min.", "Our DFT code, r²SCAN DFPT permittivity and Born charges with their ground state (12 atoms, 75 k-points, 144-point k-mesh for the field's response in a reduced basis, 672-point k-mesh for the sum of the electric susceptibility): 2.2 min on 16 vCPUs (Intel Xeon).", "phono3py and FourPhonon, phonon Boltzmann transport with three-phonon scattering and randomly sampled four-phonon processes, after a fit of force constants to given forces (12 atoms, 770 three-phonon q-points): 7.0 min on 16 vCPUs (Intel Xeon).", "Together these used 5.8 vCPU-hours."]}}